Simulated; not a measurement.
{"material": "Hf0.5Zr0.5O2 with Gd on 6.25% of the cation sites, Ge on 3.12% of the cation sites and compensating vacancies on 1.56% of the O sites, stress-free", "series": ["Hf0.5Zr0.5O2 with 2 X on cation sites, 1 Ge on cation sites and 1 anion vacancy, in a cell of 32 formula units, stress-free: the element X changes", "Hf0.5Zr0.5O2 with 2 Gd on cation sites, 1 X on cation sites and 1 anion vacancy, in a cell of 32 formula units, stress-free: the element X changes", "Fluorite oxides with 2 Gd on cation sites, 1 Ge on cation sites and 1 anion vacancy, in a cell of 32 formula units, stress-free: the host changes", "Hf0.5Zr0.5O2 with 2n Gd on cation sites, n Ge on cation sites and n anion vacancies, in a cell of 32 formula units, stress-free: the number n changes"], "method": "Plane-wave PAW DFT in our DFT code, with static nuclei, in a neutral periodic cell of 32 formula units, Zr15Hf14Gd2GeO63. Structures were searched with the learned potential PET-MAD, which also proposed the steps, and relaxed on r²SCAN+rVV10's forces at the k-point (¼, ¼, ¼). Values in r²SCAN, PBEsol and LDA are each relaxed again in that functional, on its own lattice, and HSE06's are single points on the r²SCAN+rVV10 structures. Energies, gaps and charges are taken on four k-points that include Γ, after a search for lower electronic states, which also tries spin in the main method, and in the others if the gap is narrow. A gap is between the last filled and the first empty level there, a defect's included. The smooth cutoff is centred at 570 eV, or 510 eV in HSE06. The cell's edges are free and its angles held, but for the monoclinic phase's own. The polar phase's long axis is a, its polar and spacer layers alternate along b, and its polar axis is c. Space groups are those of the pure oxides. Each phase was tested for a plateau by relaxing its atoms further, towards 0.001 eV/Å, and then its cell if they moved, and any fall of over 0.5 meV per formula unit was kept. The cations are in one fixed quasi-random arrangement. The 4f shell of Gd is held in the core. VASP 6.6.1 repeated the r²SCAN+rVV10 points at (¼, ¼, ¼) and 600 eV. Coordinations are Hoppe's effective ones, with their weighted bond lengths. PET-MAD tried each compensating vacancy or guest anion on each site in turn, separately in each stress-free phase. The search for the tetragonal phase leans against forms in which Hf and Zr lose their eighth bond, and of two searches for a sevenfold phase, one that keeps it whole is preferred to one that half collapses. Two cells' levels are lined up by the mean electrostatic potential at their O atoms. There is no vibrational, surface or interface energy.", "known_errors": ["The checks against measurements give mean differences, for r²SCAN+rVV10 unless another method is named. Our marks were set beforehand. A value's is in brackets, and changes between compositions or stresses have to be within 50% of their size, with 80% going the right way.", "The polar phase's lattice constants, against measured ones of HfO2 with Ce, Y or Zr and of ZrO2: 0.6% off on 16 values (mark 1%). This met our marks.", "The HSE06 gap, against a film of Hf0.5Zr0.5O2: 6% too high on 1 value (mark 10%). This met our marks.", "The tetragonal phase's energy over the monoclinic's at 0 K, against the heats of that change in hot HfO2 and ZrO2: 28% too high on 2 values (mark 30%); the change is 98% off. This missed our marks.", "Whether the dopants with which one lab found a high remanent polarisation (Y, La, Sr, Ba, Nd, Sm and Er) favour polar over monoclinic HfO2, at 6.25%, more than those with a low one (Al, Ga, In, Mg, Co and Ni): 42 of 42 pairs go the right way. This met our marks. The order within either group wasn't tested.", "Which way HfO2's phases move with more Y, Sr, Ba, Mg or Ce, against experiment: 5 of 6 go the right way. This met our marks. The wrong one is Mg's.", "Other dopants weren't checked, nor the effects of vacancies or strain.", "VASP's r²SCAN+rVV10 differs by 6% on 23 energies (of 36 meV per formula unit on average).", "In undoped crystals, on 33 energies (of 47 meV per formula unit on average), the differences from the RPA are 6% for r²SCAN+rVV10, 33% for r²SCAN, 13% for PBEsol, 35% for LDA and 50% for HSE06.", "A doped cell's stress-free phases are searched twice, the second time harder. So a lower form may remain.", "Another quasi-random arrangement of the dopants changed 84 energies between phases by 24% on average, and 28 meV per formula unit at most."], "energy_over_the_polar_phase_meV_per_formula_unit": {"monoclinic (P2₁/c)": {"r²SCAN+rVV10": -24.4, "r²SCAN": -41.4, "PBEsol": -42.3, "LDA": -28.1, "HSE06": -53.0, "r²SCAN+rVV10 in VASP": -25.7, "methods_agree_on_the_sign": "yes"}, "antipolar orthorhombic (Pbca)": {"r²SCAN+rVV10": -11.0, "r²SCAN": -5.8, "PBEsol": -8.1, "LDA": -9.0, "HSE06": -1.5, "r²SCAN+rVV10 in VASP": -11.0, "methods_agree_on_the_sign": "too close to tell"}, "tetragonal (P4₂/nmc)": {"r²SCAN+rVV10": -12.1, "r²SCAN": -6.4, "PBEsol": -12.1, "LDA": -25.9, "HSE06": -9.5, "r²SCAN+rVV10 in VASP": -11.7, "methods_agree_on_the_sign": "yes"}}, "lowest_of_these": {"r²SCAN+rVV10": "monoclinic", "r²SCAN": "monoclinic", "PBEsol": "monoclinic", "LDA": "monoclinic", "HSE06": "monoclinic", "r²SCAN+rVV10 in VASP": "monoclinic"}, "r²SCAN+rVV10_over_the_polar_phase_in_two_other_quasi_random_arrangements_searched_once_meV_per_formula_unit": [{"monoclinic": -14.9, "antipolar": -11.1, "tetragonal": -9.2}, {"monoclinic": -24.6, "antipolar": -8.9, "tetragonal": -25.0}], "changes": {"from": "Hf0.5Zr0.5O2, stress-free", "the monoclinic (P2₁/c) phase's energy over the polar phase's, in meV per formula unit": {"r²SCAN+rVV10": 14.5, "r²SCAN": 14.3, "PBEsol": 14.1, "LDA": 16.1, "HSE06": 12.6, "methods_agree_on_the_sign": "yes"}, "the antipolar orthorhombic (Pbca) phase's energy over the polar phase's, in meV per formula unit": {"r²SCAN+rVV10": 5.8, "r²SCAN": 7.2, "PBEsol": 5.9, "LDA": 6.9, "HSE06": 9.0, "methods_agree_on_the_sign": "yes"}, "the tetragonal (P4₂/nmc) phase's energy over the polar phase's, in meV per formula unit": {"r²SCAN+rVV10": -66.0, "r²SCAN": -62.8, "PBEsol": -62.6, "LDA": -65.1, "HSE06": -63.7, "methods_agree_on_the_sign": "yes"}, "the polar phase's gap, in eV": {"r²SCAN+rVV10": -0.47, "r²SCAN": -0.47, "PBEsol": -0.4, "LDA": -0.38, "HSE06": -0.5, "methods_agree_on_the_sign": "yes"}, "the polar phase's last filled and first empty levels, in eV": {"HSE06": [0.05, -0.45]}}, "phases": {"polar orthorhombic (Pca2₁)": {"search": "PET-MAD relaxed 91 starts, of which 91 kept this phase, and r²SCAN+rVV10 refined 10.", "r²SCAN+rVV10": {"a_b_c_A": [5.258, 5.064, 5.094], "volume_per_cation_site_A3": 33.91, "by_element": {"Gd": {"coordination": 6.8, "bond_A": 2.295, "bader_charge_e": 2.21}, "Hf": {"coordination": 6.6, "bond_A": 2.128, "bader_charge_e": 2.73}, "Zr": {"coordination": 6.6, "bond_A": 2.141, "bader_charge_e": 2.69}, "Ge": {"coordination": 4.0, "bond_A": 1.809, "bader_charge_e": 2.48}, "O": {"coordination": 3.2, "bond_A": 2.121, "bader_charge_e": -1.35}}, "mean_anion_shifts_from_fluorite_A": {"tetragonal_along_a": 0.333, "polar_along_c": 0.249, "antipolar_along_c": 0.237}, "rms_shift_from_the_pure_phase_A": 0.15}, "r²SCAN": {"a_b_c_A": [5.277, 5.076, 5.107]}, "PBEsol": {"a_b_c_A": [5.248, 5.057, 5.086]}, "LDA": {"a_b_c_A": [5.196, 5.021, 5.044]}, "gap_eV": {"r²SCAN+rVV10": 4.11, "r²SCAN": 4.11, "PBEsol": 3.63, "LDA": 3.67, "HSE06": 5.22}, "lowest_sites_found": [{"what": "anion vacancy", "bonded_sites": ["Ge", "Zr", "Zr"], "nearest_dopant_A": 2.1}]}, "monoclinic (P2₁/c)": {"search": "PET-MAD relaxed 91 starts, of which 90 kept this phase, and r²SCAN+rVV10 refined 18.", "r²SCAN+rVV10": {"a_b_c_A": [5.299, 5.147, 5.217], "angles_deg": [90.0, 90.0, 99.3], "volume_per_cation_site_A3": 35.1, "by_element": {"Gd": {"coordination": 6.6, "bond_A": 2.286, "bader_charge_e": 2.2}, "Hf": {"coordination": 6.6, "bond_A": 2.123, "bader_charge_e": 2.72}, "Zr": {"coordination": 6.6, "bond_A": 2.139, "bader_charge_e": 2.68}, "Ge": {"coordination": 4.6, "bond_A": 1.856, "bader_charge_e": 2.46}, "O": {"coordination": 3.3, "bond_A": 2.123, "bader_charge_e": -1.35}}}, "r²SCAN": {"a_b_c_A": [5.334, 5.17, 5.216], "angles_deg": [90.0, 90.0, 99.5]}, "PBEsol": {"a_b_c_A": [5.303, 5.148, 5.206], "angles_deg": [90.0, 90.0, 99.7]}, "LDA": {"a_b_c_A": [5.247, 5.102, 5.171], "angles_deg": [90.0, 90.0, 99.6]}, "gap_eV": {"r²SCAN+rVV10": 4.21, "r²SCAN": 4.21, "PBEsol": 3.56, "LDA": 3.57, "HSE06": 5.32}, "last_filled_and_first_empty_levels'_shifts_from_the_polar_phase_eV": {"HSE06": [0.0, 0.1]}, "lowest_sites_found": [{"what": "anion vacancy", "bonded_sites": ["Ge", "Hf", "Zr"], "nearest_dopant_A": 2.1}]}, "antipolar orthorhombic (Pbca)": {"search": "PET-MAD relaxed 91 starts, of which 91 kept this phase, and r²SCAN+rVV10 refined 9.", "r²SCAN+rVV10": {"a_b_c_A": [5.25, 5.04, 5.071], "volume_per_cation_site_A3": 33.55, "by_element": {"Gd": {"coordination": 6.8, "bond_A": 2.298, "bader_charge_e": 2.21}, "Hf": {"coordination": 6.6, "bond_A": 2.126, "bader_charge_e": 2.72}, "Zr": {"coordination": 6.7, "bond_A": 2.144, "bader_charge_e": 2.69}, "Ge": {"coordination": 5.7, "bond_A": 1.921, "bader_charge_e": 2.53}, "O": {"coordination": 3.3, "bond_A": 2.129, "bader_charge_e": -1.35}}}, "r²SCAN": {"a_b_c_A": [5.261, 5.055, 5.086]}, "PBEsol": {"a_b_c_A": [5.243, 5.035, 5.065]}, "LDA": {"a_b_c_A": [5.203, 4.996, 5.021]}, "gap_eV": {"r²SCAN+rVV10": 4.2, "r²SCAN": 4.22, "PBEsol": 3.67, "LDA": 3.67, "HSE06": 5.33}, "last_filled_and_first_empty_levels'_shifts_from_the_polar_phase_eV": {"HSE06": [-0.14, -0.03]}, "lowest_sites_found": [{"what": "anion vacancy", "bonded_sites": ["Ge", "Hf", "Hf", "Zr"], "nearest_dopant_A": 2.2}]}, "tetragonal (P4₂/nmc)": {"search": "PET-MAD relaxed 91 starts, of which 91 kept this phase, and r²SCAN+rVV10 refined 18.", "r²SCAN+rVV10": {"a_b_c_A": [5.089, 5.165, 5.09], "volume_per_cation_site_A3": 33.45, "by_element": {"Gd": {"coordination": 7.9, "bond_A": 2.346, "bader_charge_e": 2.23}, "Hf": {"coordination": 6.8, "bond_A": 2.148, "bader_charge_e": 2.74}, "Zr": {"coordination": 6.5, "bond_A": 2.143, "bader_charge_e": 2.69}, "Ge": {"coordination": 4.0, "bond_A": 1.786, "bader_charge_e": 2.5}, "O": {"coordination": 3.3, "bond_A": 2.133, "bader_charge_e": -1.36}}, "rms_shift_from_the_pure_phase_A": 0.18, "share_of_Hf_and_Zr_with_eight_bonds_of_those_that_vacancies_allow": 0.95}, "r²SCAN": {"a_b_c_A": [5.101, 5.192, 5.1]}, "PBEsol": {"a_b_c_A": [5.082, 5.148, 5.083]}, "LDA": {"a_b_c_A": [5.042, 5.092, 5.043]}, "gap_eV": {"r²SCAN+rVV10": 4.64, "r²SCAN": 4.66, "PBEsol": 4.12, "LDA": 4.13, "HSE06": 5.8}, "last_filled_and_first_empty_levels'_shifts_from_the_polar_phase_eV": {"HSE06": [-0.16, 0.42]}, "lowest_sites_found": [{"what": "anion vacancy", "bonded_sites": ["Hf", "Hf", "Zr", "Zr"], "nearest_dopant_A": 4.0}]}, "non-polar orthorhombic (Pbcn)": {"search": "PET-MAD relaxed 123 starts, of which 96 kept this phase, and r²SCAN+rVV10 refined 18.", "not_found": "In r²SCAN+rVV10 it relaxed to a structure nearer to the polar phase. It ended 0.13 Å rms from the pure polar phase, with 0 atoms over 0.7 Å from its sites, and 8% of the way to another variant of it. That end lies at +13.4 meV per formula unit from the polar phase."}}, "r²SCAN+rVV10_structure_of_the_polar_phase": {"cell_A": [[10.515, 0.0, 0.0], [0.0, 10.128, 0.0], [0.0, 0.0, 10.187]], "fractional_positions": {"Gd": "0.0106 0.0082 0.0016; 0.5113 0.5047 0.4981", "Hf": "0.0168 0.0053 0.5052; 0.9863 0.2410 0.7448; 0.0150 0.5126 0.5000; 0.9856 0.7428 0.2604; 0.2649 0.2374 0.4956; 0.2622 0.7420 0.5005; 0.4847 0.2432 0.2479; 0.4836 0.2414 0.7487; 0.5184 0.5094 0.9981; 0.4892 0.7432 0.2472; 0.7333 0.0100 0.7484; 0.7683 0.2440 0.9967; 0.7643 0.2420 0.5028; 0.7671 0.7455 0.9982", "Zr": "0.9816 0.2352 0.2648; 0.0057 0.5091 0.9942; 0.9821 0.7425 0.7497; 0.2345 0.0082 0.2500; 0.2353 0.0085 0.7510; 0.2638 0.2450 0.9952; 0.2358 0.5086 0.7515; 0.2700 0.7398 0.0044; 0.5155 0.0112 0.9970; 0.5124 0.0047 0.4988; 0.4834 0.7429 0.7487; 0.7316 0.0110 0.2483; 0.7389 0.5111 0.2464; 0.7338 0.5077 0.7492; 0.7621 0.7425 0.4993", "Ge": "0.2519 0.4996 0.2574", "O": "0.1331 0.1629 0.1364; 0.1159 0.1383 0.3815; 0.1334 0.1431 0.6246; 0.1224 0.1532 0.8709; 0.1652 0.4032 0.3805; 0.0730 0.4045 0.6660; 0.1758 0.4095 0.9291; 0.1446 0.5863 0.1476; 0.1094 0.6563 0.3913; 0.1340 0.6419 0.6319; 0.1128 0.6461 0.8863; 0.0786 0.8961 0.1849; 0.1840 0.9113 0.4339; 0.0665 0.9090 0.6789; 0.1916 0.9046 0.9247; 0.3823 0.1155 0.1242; 0.3645 0.0987 0.3744; 0.3821 0.1128 0.6208; 0.3689 0.1080 0.8730; 0.3187 0.3627 0.1712; 0.4177 0.3317 0.4138; 0.3205 0.3487 0.6639; 0.4291 0.3459 0.9214; 0.4011 0.6171 0.1186; 0.3502 0.6035 0.3587; 0.3759 0.6149 0.6275; 0.3655 0.6068 0.8756; 0.3209 0.8427 0.1790; 0.4339 0.8302 0.4292; 0.3188 0.8478 0.6729; 0.4333 0.8413 0.9286; 0.6343 0.1491 0.1228; 0.6110 0.1438 0.3735; 0.6332 0.1442 0.6240; 0.6153 0.1489 0.8741; 0.5762 0.4051 0.1738; 0.6893 0.3984 0.4120; 0.5732 0.4045 0.6895; 0.6868 0.4121 0.9340; 0.6427 0.6435 0.1235; 0.6235 0.6500 0.3678; 0.6364 0.6486 0.6295; 0.6158 0.6456 0.8766; 0.5671 0.9115 0.1765; 0.6808 0.9123 0.4290; 0.5653 0.9133 0.6808; 0.6827 0.9137 0.9279; 0.8737 0.1223 0.1346; 0.8663 0.1088 0.3777; 0.8844 0.1050 0.6250; 0.8584 0.1163 0.8696; 0.8685 0.3738 0.1619; 0.9330 0.3407 0.4335; 0.8197 0.3421 0.6741; 0.9341 0.3425 0.9171; 0.8953 0.6243 0.1219; 0.8681 0.6044 0.3750; 0.8842 0.6066 0.6230; 0.8649 0.6014 0.8753; 0.8218 0.8512 0.1733; 0.9275 0.8458 0.4267; 0.8161 0.8443 0.6754; 0.9244 0.8338 0.9169"}}, "run_times": ["one phase's search with PET-MAD, and its r²SCAN+rVV10 relaxations in our DFT code, 20 runs (95 atoms): 313 to 6,147 s each on 8 vCPUs (AMD EPYC, AMD EPYC 9755, Intel Xeon).", "tighter r²SCAN+rVV10 relaxations of the phases in our DFT code, 12 runs (95 atoms): 57 to 138 s each on 8 vCPUs (AMD EPYC, Intel Xeon).", "r²SCAN+rVV10 single points in our DFT code, with a search for lower electronic states and Bader charges (95 atoms): 1,945 s on 8 vCPUs (AMD EPYC).", "the phases, bands and saddle relaxed again in r²SCAN, in our DFT code, with steps from PET-MAD (95 atoms): 1,975 s on 8 vCPUs (Intel Xeon).", "tighter r²SCAN relaxations of the phases in our DFT code (95 atoms): 361 s on 8 vCPUs (Intel Xeon).", "r²SCAN single points in our DFT code, with a search for lower electronic states (95 atoms): 684 s on 8 vCPUs (AMD EPYC).", "the phases, bands and saddle relaxed again in PBEsol, in our DFT code, with steps from PET-MAD (95 atoms): 1,684 s on 8 vCPUs (AMD EPYC).", "tighter PBEsol relaxations of the phases in our DFT code (95 atoms): 269 s on 8 vCPUs (AMD EPYC).", "PBEsol single points in our DFT code, with a search for lower electronic states (95 atoms): 1,210 s on 8 vCPUs (Intel Xeon).", "the phases, bands and saddle relaxed again in LDA, in our DFT code, with steps from PET-MAD (95 atoms): 2,388 s on 8 vCPUs (Intel Xeon).", "tighter LDA relaxations of the phases in our DFT code (95 atoms): 225 s on 8 vCPUs (Intel Xeon).", "LDA single points in our DFT code, with a search for lower electronic states (95 atoms): 761 s on 8 vCPUs (Intel Xeon).", "HSE06 single points in our DFT code, with a search for lower electronic states (95 atoms): 6,208 s on 16 vCPUs (Intel Xeon).", "r²SCAN+rVV10 single points in our DFT code, with a search for lower electronic states, 2 runs (95 atoms): 257 to 266 s each on 8 vCPUs (Intel Xeon)."]}